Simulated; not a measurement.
{"series": "On CoCl₂(10-14), one Co atom takes one CH₃ after another", "what_changes": "their number", "about": "These values are gathered from the members' own records, and the series may have further members that aren't given here. A pair of members is compared in the methods that have both. The methods disagree on it if two put it in opposite orders, each by more than any stated margin, and it's otherwise too close to tell if one is within that margin. Signs are counted likewise. A percentage is null where the mean size is within the margin. Agreement between methods doesn't show that they're right.", "quantities": [{"quantity": "the energy to take up the last ligand from its acid, in eV", "methods_and_checks": ["A model of a step in thermal atomic layer etching. Materials and reagents are varied systematically, so this pair needn't be a known or workable etch. Each value is the energy of its equation's right side less the left, so a large positive one is a very unfavourable step. What isn't in square brackets is a gas. Each gas is the one written molecule, though some would condense or form dimers, as those of Al and Ga do strongly. Plane-wave PAW DFT, with no zero-point terms. Learned potentials proposed the structures, r²SCAN+rVV10 converged them, and any other method is a single point on those. RPBE has no dispersion term, so can put a state that dispersion binds, as it does a large adsorbed molecule, far too high. This sort missed our check against the temperatures at which chlorosilanes and TiCl₄ begin to etch fluoride powders, which tests only an order. Over 17 cases, the energy of an atom's whole removal from one flat face in r²SCAN+rVV10 put 28 of 38 like pairs (74%) in the measured order, where the mark was 75% and chance gives 50%. Those cases rest on seven slabs, and no other ligand or sort of surface was tested. With two or more ligands on the atom, one search alone can miss a far lower form. "], "members": [{"member": "1", "note": "[surface] + CH₄ → [Co with 1 CH₃] + HCl. In r²SCAN+rVV10 another spin of the surface lies within 0.3 eV, which the other methods didn't calculate and may prefer. HSE06-D3(BJ) is less sure here.", "r²SCAN+rVV10": 2.53, "HSE06-D3(BJ)": 2.55, "rev-vdW-DF2": 2.34, "RPBE": 2.3, "ωB97M-V": 2.52}, {"member": "2", "note": "[Co with 1 CH₃] + CH₄ → [Co with 2 CH₃] + HCl. In r²SCAN+rVV10 another spin of the surface lies within 0.3 eV, which the other methods didn't calculate and may prefer. In the surface with 2 CH₃ on its Co atom and 2 Cl fewer, the gap has all but closed in r²SCAN+rVV10, and the methods can differ much over that. HSE06-D3(BJ) is less sure here. Its own record lists a doubt.", "r²SCAN+rVV10": 1.99, "HSE06-D3(BJ)": 3.04, "rev-vdW-DF2": 0.89, "RPBE": 1.01}], "agreement": {"margin": 0.03, "all methods but RPBE": {"on_each_member's_sign": {"agree": 2, "disagree": 0}, "on_each_pair's_order": {"agree": 0, "disagree": 1}}, "all methods": {"on_each_member's_sign": {"agree": 2, "disagree": 0}, "on_each_pair's_order": {"agree": 0, "disagree": 1}}, "HSE06-D3(BJ) against r²SCAN+rVV10": {"on_each_member's_sign": {"agree": 2, "disagree": 0}, "on_each_pair's_order": {"agree": 0, "disagree": 1}, "mean_difference": 0.535, "mean_absolute_difference_as_percent_of_the_mean_size": 23.7, "mean_absolute_difference_in_changes_between_members_as_percent_of_their_mean_size": 190.7}, "rev-vdW-DF2 against r²SCAN+rVV10": {"on_each_member's_sign": {"agree": 2, "disagree": 0}, "on_each_pair's_order": {"agree": 1, "disagree": 0}, "mean_difference": -0.645, "mean_absolute_difference_as_percent_of_the_mean_size": 28.5, "mean_absolute_difference_in_changes_between_members_as_percent_of_their_mean_size": 168.5}, "RPBE against r²SCAN+rVV10": {"on_each_member's_sign": {"agree": 2, "disagree": 0}, "on_each_pair's_order": {"agree": 1, "disagree": 0}, "mean_difference": -0.605, "mean_absolute_difference_as_percent_of_the_mean_size": 26.8, "mean_absolute_difference_in_changes_between_members_as_percent_of_their_mean_size": 138.9}}}, {"quantity": "the energy for the atom to leave with its ligands, in eV", "methods_and_checks": ["A model of a step in thermal atomic layer etching. Materials and reagents are varied systematically, so this pair needn't be a known or workable etch. Each value is the energy of its equation's right side less the left, so a large positive one is a very unfavourable step. What isn't in square brackets is a gas. Each gas is the one written molecule, though some would condense or form dimers, as those of Al and Ga do strongly. Plane-wave PAW DFT, with no zero-point terms. Learned potentials proposed the structures, r²SCAN+rVV10 converged them, and any other method is a single point on those. RPBE has no dispersion term, so can put a state that dispersion binds, as it does a large adsorbed molecule, far too high. This sort missed our check against the temperatures at which chlorosilanes and TiCl₄ begin to etch fluoride powders, which tests only an order. Over 17 cases, the energy of an atom's whole removal from one flat face in r²SCAN+rVV10 put 28 of 38 like pairs (74%) in the measured order, where the mark was 75% and chance gives 50%. Those cases rest on seven slabs, and no other ligand or sort of surface was tested. With two or more ligands on the atom, one search alone can miss a far lower form. "], "members": [{"member": "1", "note": "[Co with 1 CH₃] → [vacancy] + CoCl(CH₃). In r²SCAN+rVV10 another spin of the surface lies within 0.3 eV, which the other methods didn't calculate and may prefer. HSE06-D3(BJ) is less sure here.", "r²SCAN+rVV10": 2.27, "HSE06-D3(BJ)": 2.39, "rev-vdW-DF2": 1.67, "RPBE": 0.43, "ωB97M-V": 2.51}, {"member": "2", "note": "[Co with 2 CH₃] → [vacancy] + Co(CH₃)₂. In the surface with 2 CH₃ on its Co atom and 2 Cl fewer, the gap has all but closed in r²SCAN+rVV10, and the methods can differ much over that. HSE06-D3(BJ) is less sure here. Its own record lists a doubt.", "r²SCAN+rVV10": 2.32, "HSE06-D3(BJ)": 1.42, "rev-vdW-DF2": 2.74, "RPBE": 1.39}], "agreement": {"margin": 0.03, "all methods but RPBE": {"on_each_member's_sign": {"agree": 2, "disagree": 0}, "on_each_pair's_order": {"agree": 0, "disagree": 1}}, "all methods": {"on_each_member's_sign": {"agree": 2, "disagree": 0}, "on_each_pair's_order": {"agree": 0, "disagree": 1}}, "HSE06-D3(BJ) against r²SCAN+rVV10": {"on_each_member's_sign": {"agree": 2, "disagree": 0}, "on_each_pair's_order": {"agree": 0, "disagree": 1}, "mean_difference": -0.39, "mean_absolute_difference_as_percent_of_the_mean_size": 22.2, "mean_absolute_difference_in_changes_between_members_as_percent_of_their_mean_size": 2040.0}, "rev-vdW-DF2 against r²SCAN+rVV10": {"on_each_member's_sign": {"agree": 2, "disagree": 0}, "on_each_pair's_order": {"agree": 1, "disagree": 0}, "mean_difference": -0.09, "mean_absolute_difference_as_percent_of_the_mean_size": 22.2, "mean_absolute_difference_in_changes_between_members_as_percent_of_their_mean_size": 2040.0}, "RPBE against r²SCAN+rVV10": {"on_each_member's_sign": {"agree": 2, "disagree": 0}, "on_each_pair's_order": {"agree": 1, "disagree": 0}, "mean_difference": -1.39, "mean_absolute_difference_as_percent_of_the_mean_size": 60.3, "mean_absolute_difference_in_changes_between_members_as_percent_of_their_mean_size": 1820.0}}}, {"quantity": "the energy of the whole removal from this site, in eV", "methods_and_checks": ["A model of a step in thermal atomic layer etching. Materials and reagents are varied systematically, so this pair needn't be a known or workable etch. Each value is the energy of its equation's right side less the left, so a large positive one is a very unfavourable step. What isn't in square brackets is a gas. Each gas is the one written molecule, though some would condense or form dimers, as those of Al and Ga do strongly. Plane-wave PAW DFT, with no zero-point terms. Learned potentials proposed the structures, r²SCAN+rVV10 converged them, and any other method is a single point on those. RPBE has no dispersion term, so can put a state that dispersion binds, as it does a large adsorbed molecule, far too high. This sort missed our check against the temperatures at which chlorosilanes and TiCl₄ begin to etch fluoride powders, which tests only an order. Over 17 cases, the energy of an atom's whole removal from one flat face in r²SCAN+rVV10 put 28 of 38 like pairs (74%) in the measured order, where the mark was 75% and chance gives 50%. Those cases rest on seven slabs, and no other ligand or sort of surface was tested. With two or more ligands on the atom, one search alone can miss a far lower form. "], "members": [{"member": "1", "note": "[surface] + CH₄ → [vacancy] + CoCl(CH₃) + HCl. HSE06-D3(BJ) is less sure here.", "r²SCAN+rVV10": 4.8, "HSE06-D3(BJ)": 4.94, "rev-vdW-DF2": 4.01, "RPBE": 2.74, "ωB97M-V": 5.03}, {"member": "2", "note": "[surface] + 2 CH₄ → [vacancy] + Co(CH₃)₂ + 2 HCl. HSE06-D3(BJ) is less sure here. Its own record lists a doubt.", "r²SCAN+rVV10": 6.85, "HSE06-D3(BJ)": 7.02, "rev-vdW-DF2": 5.97, "RPBE": 4.7, "ωB97M-V": 7.1}], "agreement": {"margin": 0.03, "all methods but RPBE": {"on_each_member's_sign": {"agree": 2, "disagree": 0}, "on_each_pair's_order": {"agree": 1, "disagree": 0}}, "all methods": {"on_each_member's_sign": {"agree": 2, "disagree": 0}, "on_each_pair's_order": {"agree": 1, "disagree": 0}}, "HSE06-D3(BJ) against r²SCAN+rVV10": {"on_each_member's_sign": {"agree": 2, "disagree": 0}, "on_each_pair's_order": {"agree": 1, "disagree": 0}, "mean_difference": 0.155, "mean_absolute_difference_as_percent_of_the_mean_size": 2.7, "mean_absolute_difference_in_changes_between_members_as_percent_of_their_mean_size": 1.5}, "rev-vdW-DF2 against r²SCAN+rVV10": {"on_each_member's_sign": {"agree": 2, "disagree": 0}, "on_each_pair's_order": {"agree": 1, "disagree": 0}, "mean_difference": -0.835, "mean_absolute_difference_as_percent_of_the_mean_size": 14.3, "mean_absolute_difference_in_changes_between_members_as_percent_of_their_mean_size": 4.4}, "ωB97M-V against r²SCAN+rVV10": {"on_each_member's_sign": {"agree": 2, "disagree": 0}, "on_each_pair's_order": {"agree": 1, "disagree": 0}, "mean_difference": 0.24, "mean_absolute_difference_as_percent_of_the_mean_size": 4.1, "mean_absolute_difference_in_changes_between_members_as_percent_of_their_mean_size": 1.0}, "RPBE against r²SCAN+rVV10": {"on_each_member's_sign": {"agree": 2, "disagree": 0}, "on_each_pair's_order": {"agree": 1, "disagree": 0}, "mean_difference": -2.1, "mean_absolute_difference_as_percent_of_the_mean_size": 36.1, "mean_absolute_difference_in_changes_between_members_as_percent_of_their_mean_size": 4.4}}}, {"quantity": "the energy of the whole removal from the bulk crystal, in eV", "methods_and_checks": ["A model of a step in thermal atomic layer etching. Materials and reagents are varied systematically, so this pair needn't be a known or workable etch. Each value is the energy of its equation's right side less the left, so a large positive one is a very unfavourable step. What isn't in square brackets is a gas. Each gas is the one written molecule, though some would condense or form dimers, as those of Al and Ga do strongly. Plane-wave PAW DFT, with no zero-point terms. Learned potentials proposed the structures, r²SCAN+rVV10 converged them, and any other method is a single point on those. RPBE has no dispersion term, so can put a state that dispersion binds, as it does a large adsorbed molecule, far too high. This sort missed our check against the temperatures at which chlorosilanes and TiCl₄ begin to etch fluoride powders, which tests only an order. Over 17 cases, the energy of an atom's whole removal from one flat face in r²SCAN+rVV10 put 28 of 38 like pairs (74%) in the measured order, where the mark was 75% and chance gives 50%. Those cases rest on seven slabs, and no other ligand or sort of surface was tested. With two or more ligands on the atom, one search alone can miss a far lower form. "], "members": [{"member": "1", "note": "[Co's share of the crystal] + CH₄ → CoCl(CH₃) + HCl.", "r²SCAN+rVV10": 4.26, "HSE06-D3(BJ)": 4.27, "rev-vdW-DF2": 3.78, "RPBE": 2.63, "ωB97M-V": 4.3}, {"member": "2", "note": "[Co's share of the crystal] + 2 CH₄ → Co(CH₃)₂ + 2 HCl. Its own record lists a doubt.", "r²SCAN+rVV10": 6.31, "HSE06-D3(BJ)": 6.35, "rev-vdW-DF2": 5.74, "RPBE": 4.6, "ωB97M-V": 6.37}], "agreement": {"margin": 0.03, "all methods but RPBE": {"on_each_member's_sign": {"agree": 2, "disagree": 0}, "on_each_pair's_order": {"agree": 1, "disagree": 0}}, "all methods": {"on_each_member's_sign": {"agree": 2, "disagree": 0}, "on_each_pair's_order": {"agree": 1, "disagree": 0}}, "HSE06-D3(BJ) against r²SCAN+rVV10": {"on_each_member's_sign": {"agree": 2, "disagree": 0}, "on_each_pair's_order": {"agree": 1, "disagree": 0}, "mean_difference": 0.025, "mean_absolute_difference_as_percent_of_the_mean_size": 0.5, "mean_absolute_difference_in_changes_between_members_as_percent_of_their_mean_size": 1.5}, "rev-vdW-DF2 against r²SCAN+rVV10": {"on_each_member's_sign": {"agree": 2, "disagree": 0}, "on_each_pair's_order": {"agree": 1, "disagree": 0}, "mean_difference": -0.525, "mean_absolute_difference_as_percent_of_the_mean_size": 9.9, "mean_absolute_difference_in_changes_between_members_as_percent_of_their_mean_size": 4.4}, "ωB97M-V against r²SCAN+rVV10": {"on_each_member's_sign": {"agree": 2, "disagree": 0}, "on_each_pair's_order": {"agree": 1, "disagree": 0}, "mean_difference": 0.05, "mean_absolute_difference_as_percent_of_the_mean_size": 0.9, "mean_absolute_difference_in_changes_between_members_as_percent_of_their_mean_size": 1.0}, "RPBE against r²SCAN+rVV10": {"on_each_member's_sign": {"agree": 2, "disagree": 0}, "on_each_pair's_order": {"agree": 1, "disagree": 0}, "mean_difference": -1.67, "mean_absolute_difference_as_percent_of_the_mean_size": 31.6, "mean_absolute_difference_in_changes_between_members_as_percent_of_their_mean_size": 3.9}}}]}